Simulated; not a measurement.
{"formula": "Sn3TeSe2", "space_group": "P-3m1", "property": "band gap", "method": {"name": "HSE06, without phonons or spin–orbit coupling, but for the values that name the coupling", "program": "dft", "known_error": "In our tests HSE06 closed several narrow gaps, of up to 0.3 eV, and an optical one of 0.75 eV. A zero can also be false where the real crystal has a lower symmetry."}, "notes": ["The calculation keeps the crystal's symmetry, so it could miss a gap that needs orbitals or charges to order, or atoms to pair.", "The change that spin–orbit coupling makes to the gap is from HSE06 made self-consistent with it.", "A gap that the coupling opens usually lies between inverted bands.", "The remaining notes are on the crystal's structure and ground state.", "The ground state's two gaps alone don't show whether spin–orbit coupling has inverted the bands."], "caution": "The crystal's structure or ground state is in some doubt; see the notes after the results.", "structure": {"cell": {"a": 4.318, "c": 10.517}, "sites": [["Sn", "1a", 0, 0, 0], ["Sn", "2d", "1/3", "2/3", 0.3188], ["Te", "1b", 0, 0, 0.5], ["Se", "2d", "1/3", "2/3", 0.8403]], "relaxed_in": "r²SCAN+rVV10", "starting_structure": "a calculated one from the Open Quantum Materials Database"}, "values": {"band_gap_eV": 0.0, "band_gap_with_spin_orbit_eV": 0.14}, "ground_state": {"method": "r²SCAN+rVV10", "program": "dft", "energy_above_hull_meV_per_atom": 34, "band_gap_eV": 0.0, "band_gap_with_spin_orbit_eV": 0.15, "magnetic_order": "none"}, "notes_on_the_results": {"notes": ["The bands touch, cross or nearly do, so any gap is under 0.05 eV.", "The band edges aren't followed once the gap has closed, so how far the bands overlap or have crossed is unknown.", "The remaining notes are on the crystal's structure and ground state.", "The ground state's bands, in r²SCAN+rVV10, touch or overlap only slightly, and that functional can close a real gap."]}, "run_times": {"this_property": ["HSE06 single point with band energies (6 atoms, 144 k-points, bands at 10 k-points): 36 s on 16 vCPUs (AMD EPYC).", "HSE06+SOC single point with band energies, 4 runs (6 atoms, 144 k-points): from 2.6 min (bands at 18 k-points) to 4.5 min (bands at 5 k-points) on 32 vCPUs (AMD EPYC), summing to 14 min.", "Together these used 7.4 vCPU-hours."]}}